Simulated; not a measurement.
{"formula": "Y2Ni3RhAs4", "space_group": "P-4m2", "property": "relaxed structure and formation energy", "method": {"name": "r²SCAN", "program": "dft", "known_error": "On compounds other than oxides and halides in our tests, it missed measured formation enthalpies by 0.06 eV per atom and volumes by 1.6% on average. Its competing phases and elements may have used any of our builds. Put on one zero, their energies agreed within 0.13 meV per atom in nine of ten, but about one magnetic run in fifty ended in another state."}, "notes": ["A learned potential took the relaxation's first steps, and DFT finished it. No distortion of lower symmetry was looked for, except any that an order of spins or orbitals brings, so the crystal may be unstable against one.", "The hull is built from a list of measured and predicted phases of these elements, in the same method. Most of those were relaxed by a learned potential and then loosely by DFT, which in a few left the potential's cell as it was.", "In our tests the cohesive energies of 22 transition metals missed by 0.4 eV per atom on average, and a compound carries its elements' errors in proportion.", "The states at the Fermi level are averaged over about 0.1 eV.", "A label such as Ni1 counts that element's sites, in the structure's order.", "Our list of phases has no other structure of this formula, so none was compared.", "This is the lowest state found from seven collinear starts."], "structure": {"cell": {"a": 4.168, "c": 9.4}, "sites": [["Y", "2g", 0, 0.5, 0.2536], ["Ni", "1a", 0, 0, 0], ["Ni", "2g", 0, 0.5, 0.6171], ["Rh", "1b", 0.5, 0.5, 0], ["As", "1c", 0.5, 0.5, 0.5], ["As", "1d", 0, 0, 0.5], ["As", "2g", 0, 0.5, 0.8623]], "relaxed_in": "r²SCAN", "before_relaxation": {"source": "a calculated one from the Alexandria database", "space_group": "P-4m2", "cell": {"a": 4.184, "c": 9.554}, "sites": [["Y", "2g", 0, 0.5, 0.2526], ["Ni", "1a", 0, 0, 0], ["Ni", "2g", 0, 0.5, 0.6189], ["Rh", "1b", 0.5, 0.5, 0], ["As", "1c", 0.5, 0.5, 0.5], ["As", "1d", 0, 0, 0.5], ["As", "2g", 0, 0.5, 0.862]]}}, "values": {"formation_energy_eV_per_atom": -0.866, "energy_above_hull_meV_per_atom": 72, "cohesive_energy_eV_per_atom": 4.78, "band_gap_eV": 0.0, "states_at_fermi_level_per_eV_per_atom": 0.41, "unenhanced_sommerfeld_coefficient_mJ_per_K2_per_mol_of_atoms": 0.98, "density_g_per_cm3": 7.69, "volume_Å3_per_atom": 16.33, "magnetic_order": "none", "dimensions_of_bonding": 3, "is_polar": false, "nearest_neighbours_Å": {"Ni–As": 2.3, "Rh–As": 2.45, "Y–As": 3.12}, "neighbours": {"Y": "8 As (4 at 3.12 and 4 at 3.14 Å), 6 Ni (2 at 3.17 and 4 at 3.19 Å) and 2 Rh at 3.17 Å [1 more As at 3.68 Å]", "Ni1": "4 As at 2.45 Å, 4 Rh at 2.95 Å and 4 Y at 3.17 Å [NiAs₄ tetrahedron, angles 106 to 116°]", "Ni2": "5 As (1 at 2.30 and 4 at 2.36 Å) and 4 Y at 3.19 Å [distorted NiAs₅ square pyramid]", "Rh": "4 As at 2.45 Å, 4 Ni at 2.95 Å and 4 Y at 3.17 Å [RhAs₄ tetrahedron, angles 106 to 116°]", "As1 and As2": "4 Ni at 2.36 Å and 4 Y at 3.12 Å", "As3": "3 Ni (1 at 2.30 and 2 at 2.45 Å), 2 Rh at 2.45 Å and 4 Y at 3.14 Å"}, "shortest_distances_of_other_pairs_Å": {"Ni–Ni": 3.68}, "lowest_mixture_of_other_formulas": [{"formula": "Y6Ni20As13", "space_group": "P-6", "share_of_atoms": 0.433, "formation_energy_eV_per_atom": -0.731, "structure_is_by_analogy": true}, {"formula": "YAs", "space_group": "Fm-3m", "share_of_atoms": 0.267, "formation_energy_eV_per_atom": -1.816, "structure_is_from": "the Materials Project"}, {"formula": "NiRhAs", "space_group": "P4/nmm", "share_of_atoms": 0.233, "formation_energy_eV_per_atom": -0.427, "structure_is_from": "the Materials Project"}, {"formula": "RhAs2", "space_group": "P2_1/c", "share_of_atoms": 0.067, "formation_energy_eV_per_atom": -0.568, "structure_is_from": "the Materials Project"}], "energy_above_that_mixture_meV_per_atom": 72}, "notes_on_the_results": {"notes": ["Through its 8 As, Y shares faces with 4 Y and 5 Ni, edges with 4 Y, 2 Ni and 2 Rh, and corners with 4 Y, 8 Ni and 4 Rh. Through its 4 As, Ni1 shares edges with 4 Y and 4 Rh, and corners with 8 Y and 8 Ni (Ni–As–Ni 116 to 122°). Through its 5 As, Ni2 shares faces with 5 Y, edges with 4 Ni, and corners with 4 Y, 6 Ni (Ni–As–Ni 122 to 124°) and 2 Rh. Through its 4 As, Rh shares edges with 4 Y and 4 Ni, and corners with 8 Y, 4 Ni and 4 Rh (Rh–As–Rh 116°).", "The formation energy is relative to hcp Y (ferromagnetic in r²SCAN, unlike the real metal; the moments lower that metal by about 40 meV per Y atom), ferromagnetic fcc Ni, fcc Rh and black As (not its usual form)."]}, "run_times": {"relaxation_and_ground_state": ["The learned potential PET-OMat, first guess at the structure, which DFT may not use (10 atoms): 14 s on 4 vCPUs (AMD EPYC).", "r²SCAN single point, 11 runs: from 11 s (10 atoms, 196 k-points, light settings) to 3.0 min (20 atoms, 98 k-points, spin-polarised, light settings) on 4 vCPUs (AMD EPYC), summing to 6.5 min.", "r²SCAN single point, 4 runs (spin-polarised): from 24 s (10 atoms, 576 k-points) to 41 s (20 atoms, 128 k-points, light settings) on 16 vCPUs (AMD EPYC), summing to 2.0 min.", "r²SCAN relaxation, 3 runs (10 atoms): from 17 s (576 k-points, 4 steps) to 27 s (256 k-points, spin-polarised, 6 steps) on 16 vCPUs (AMD EPYC), summing to 70 s.", "r²SCAN single point with band energies (10 atoms, 294 k-points, bands at 144 k-points): 15 s on 16 vCPUs (AMD EPYC).", "Together these used 82 vCPU-minutes."]}}